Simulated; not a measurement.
{"formula": "Sr2IrPt3Sn4", "space_group": "P-4m2", "property": "Mössbauer parameters", "of": {"nucleus": "193Ir"}, "method": {"name": "r²SCAN", "program": "dft", "known_error": "These runs use's own PAW data, which differ from the ground state's."}, "notes": ["Spin–orbit coupling is left out, which can move the gradients at and beside Ir, Pt and Sn. In our tests it moved some heavy elements' by next to nothing, and Bi's in Bi₂Se₃ by over half."], "structure": {"cell": {"a": 4.549, "c": 11.015}, "sites": [["Sr", "2g", 0, 0.5, 0.2458], ["Ir", "1a", 0, 0, 0], ["Pt", "1b", 0.5, 0.5, 0], ["Pt", "2g", 0, 0.5, 0.632], ["Sn", "1c", 0.5, 0.5, 0.5], ["Sn", "1d", 0, 0, 0.5], ["Sn", "2g", 0, 0.5, 0.8735]], "relaxed_in": "r²SCAN", "starting_structure": "a calculated one from the Alexandria database"}, "values": {"sites": {"Ir": {"isomer_shift_mm_per_s": -0.59, "quadrupole_splitting_mm_per_s": -1.0, "Vzz_1e21_V_per_m2": -6.5, "asymmetry": 0, "Vzz_axis": "along c"}}}, "ground_state": {"method": "r²SCAN", "program": "dft", "energy_above_hull_meV_per_atom": 18, "magnetic_order": "none"}, "notes_on_the_results": {"notes": ["The parameters are for atoms at rest. Velocities are for the γ ray of 73 keV. The splitting has the sign of eQVzz, for the ground level's tabulated quadrupole moment Q of +751 mb (Stone, IAEA, INDC(NDS)-0833, 2021).", "At Ir, a coarser mesh of k-points changes the quadrupole splitting by 0.11 mm/s.", "By Löwdin's projections in the DFT code, Ir's d orbitals hold 8.21 electrons, and dxy + dx²−y² − (dxz + dyz)/2 − dz² is −0.20, with z along the axis of Vzz. These counts move charge from anions to cations, so they compare only between sites with like neighbours, and to about 0.03 electron. A positive imbalance makes Vzz more positive, but uneven p orbitals, which aren't counted, often outweigh it.", "The isomer shift is against Ir metal, from the density at the nucleus by a straight line that is fitted to the measured shifts of 7 sites. So few sites make the known error itself unsure, and five of them are complex ions, which we calculated in salts of our own choice."]}, "run_times": {"this_property": ["r²SCAN single point with electric field gradients (10 atoms, 1,690 k-points): 92 s on 4 vCPUs (Intel Xeon).", "r²SCAN single point with electric field gradients on a coarser k-mesh as a check (10 atoms, 784 k-points): 2.6 min on 4 vCPUs (Intel Xeon).", "r²SCAN single point (10 atoms, 384 k-points): 43 s on 4 vCPUs (AMD EPYC).", "Together these used 20 vCPU-minutes."]}}